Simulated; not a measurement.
{"formula": "Ta3W", "space_group": "Cmmm", "property": "surface energy and work function", "of": {"face": "(1 1 1)", "termination": "half a plane of W, with Ta at 0.66 Å beneath it as cut"}, "method": {"name": "r²SCAN on a slab", "program": "dft", "known_error": "In our r²SCAN tests, work functions were 0.2 eV too low on average and up to 0.7 (37 faces of 16 crystals), and five elements' mean surface energies within 21% of measurement; compounds' are untested."}, "notes": ["The surface stress is rough: in our test on one face of a metal, it went from 0.8 to 1.9 N/m with the mesh and the thickness.", "The cut leaves half of one plane on each side, and a face that ends in a whole plane can have very different values.", "The slab is bare and stoichiometric. A learned potential (PET-OMat) chose its cut and starting positions, from which r²SCAN relaxed it. A reconstruction may have been missed, and no other thickness was tried.", "The values leave out spin–orbit coupling."], "caution": "The crystal's structure or ground state is in some doubt; see the notes after the results.", "structure": {"cell": {"a": 3.248, "b": 4.663, "c": 9.199}, "sites": [["Ta", "2a", 0, 0, 0], ["Ta", "4l", 0, 0.5, 0.2578], ["W", "2d", 0, 0, 0.5]], "relaxed_in": "r²SCAN", "starting_structure": "a calculated one from the Alexandria database", "slab": {"atoms": 48, "thickness_A": 15.4, "surface_cell": {"a": 2.84, "b": 19.17, "gamma": 92.6}}}, "values": {"surface_energy_J_per_m2": 3.02, "work_function_eV": 4.45, "tensile_surface_stress_averaged_over_directions_N_per_m": 3.2, "outer_atoms_move_out_from_slab_middle_A": {"W": -0.34}}, "ground_state": {"method": "r²SCAN", "program": "dft", "energy_above_hull_meV_per_atom": 39, "magnetic_order": "none"}, "notes_on_the_results": {"notes": ["The cut breaks 36.7 Ta–Ta (2.84 to 3.33 Å), 14.7 Ta–W (2.76 to 3.22 Å) and 7.3 W–W (2.84 to 3.25 Å) bonds per nm², for the two new faces together.", "Another cut of this face gives 3.03 J/m², as the mean of its two sides.", "The remaining notes are on the crystal's structure and ground state.", "The crystal lies 39 meV per atom above another structure of this formula, one from Alexandria in space group Immm."]}, "run_times": {"this_property": ["The learned potential PET-OMat, first guess at the structure, which DFT may not use (4 atoms): 9 s on 4 vCPUs (AMD EPYC).", "The learned potential PET-OMat, screening and relaxations of candidate slabs, 3 runs (at most 112 atoms): from 29 s (1 face) to 55 s (13 faces) on 16 vCPUs, summing to 1.9 min.", "r²SCAN relaxation in a fixed cell, 5 runs (cell with vacuum): from 13 s (8 atoms, 169 k-points, 6 steps) to 2.1 min (48 atoms, 26 k-points, 6 steps) on 16 vCPUs, summing to 5.5 min.", "r²SCAN single point, 4 runs: from 29 s (4 atoms, 3,200 k-points) to 71 s (4 atoms, 3,120 k-points) on 4 vCPUs (AMD EPYC), summing to 3.2 min.", "r²SCAN single point, 6 runs: from 15 s (8 atoms, 1,500 k-points) to 1.7 min (48 atoms, 60 k-points, cell with vacuum) on 16 vCPUs (AMD EPYC), summing to 6.0 min.", "Together these used 3.8 vCPU-hours.", "These runs were for 5 cuts of its faces together."]}}